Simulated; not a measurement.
{"formula": "MnFe5", "space_group": "Cmmm", "property": "plasma frequency and Fermi velocity", "method": {"name": "r²SCAN", "program": "The DFT code and BoltzTraP2 26.3.1", "known_error": "In our tests on 28 metals, its plasma frequencies missed the measured ones by 13% in the median and were mostly too high, most of all in the magnets Fe and FeSn, at 1.7 and 2.6 times the measured."}, "notes": ["BoltzTraP2 interpolated the bands from 1156 irreducible k-points. The sums over the Fermi surface are at 300 K, without spin–orbit coupling. The plasma frequency is Drude's, unscreened. All electrons are taken to have one mean free path λ, which isn't calculated. Correlations that make electrons heavier are left out.", "These are the figures of the magnetic order that is given, and can change much with that order.", "The remaining notes are on the crystal's structure and ground state.", "r²SCAN puts the magnetic metals Cr, Fe and Co too low in energy beside many of their compounds, so one that has been made can seem unstable, most of all where that element is among its competing phases.", "r²SCAN can give a metal moments that are too large, or that the real one lacks, and can choose the wrong order."], "structure": {"cell": {"a": 4.102, "b": 12.283, "c": 2.924}, "sites": [["Mn", "2a", 0, 0, 0], ["Fe", "2c", 0.5, 0, 0.5], ["Fe", "4i", 0, 0.3372, 0], ["Fe", "4j", 0, 0.173, 0.5]], "relaxed_in": "r²SCAN", "starting_structure": "a calculated one from the Alexandria database"}, "values": {"plasma_frequency_eV": 5.67, "rms_fermi_velocity_1e5_m_per_s": 4.44, "resistivity_times_mean_free_path_1e-16_ohm_m2": 8.43, "lowest_plasma_frequency_eV": 5.34, "highest_plasma_frequency_eV": 6.11, "resistivity_times_mean_free_path_along_best_axis_1e-16_ohm_m2": 6.49, "resistivity_times_mean_free_path_along_worst_axis_1e-16_ohm_m2": 11.2, "spin_polarisation_of_current_percent": 43}, "ground_state": {"method": "r²SCAN", "program": "dft", "energy_above_hull_meV_per_atom": 84, "magnetic_order": "ferromagnetic"}, "notes_on_the_results": {"notes": ["The plasma frequency is 6.11 eV along c, 5.52 along a and 5.34 along b, with a root mean square of 5.67.", "The resistivity times λ is 6.49 × 10⁻¹⁶ Ω m² along c, 8.91 along a and 11.2 along b, with a harmonic mean of 8.43.", "The mean plasma frequency is 4.80 eV for the majority spin and 3.02 eV for the minority spin, which add in squares. In these sums the two spins have 0.13 and 0.63 states per eV and atom, with root-mean-square velocities of 8.95 and 2.61 × 10⁵ m/s. With one relaxation time, the current's spin polarisation is 43%, in favour of the majority spin."]}, "run_times": {"this_property": ["r²SCAN single point with band energies, 6 runs (6 atoms, 1,188 k-points, spin-polarised): from 16 s (bands at 320 k-points) to 24 s (bands at 578 k-points) on 16 vCPUs (AMD EPYC), summing to 2.0 min.", "BoltzTraP2, band interpolation and Boltzmann transport, 3 runs (6 atoms, 15 bands): from 32 s (432 irreducible k-points) to 39 s (1,156 irreducible k-points) on 4 vCPUs (AMD EPYC), summing to 1.8 min.", "Together these used 39 vCPU-minutes."]}}